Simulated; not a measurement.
{"compound": "Ga2(tBu)2(NEtMe)2Cl2", "formula": "C14H34Cl2Ga2N2", "g_per_mol": 440.8, "ligands_with_charges_guessed_from_their_bond_lengths": {"tBu": "C[C-](C)C, bound by 1 C in the start", "NEtMe": "CC[N-]C, bound by 1 N to 2 metal atoms in the start", "Cl": "[Cl-], bound by 1 Cl in the start"}, "crystal": "This packing is hypothetical. The start is the measured structure of Al2(tBu)2(NEtMe)2Cl2 (at 213 K, Hecht, 2004, doi:10.1107/S1600536804021622; COD 2204267), with its Al replaced by Ga. A real crystal of the compound, if there is one, may pack or join in another way, which would probably make it less volatile. As it's used here, it's in P-42_1c and is made of molecules, with 4 C14H34Cl2Ga2N2 in a primitive cell.", "method": "Plane-wave PAW DFT in VASP 6.6.1, at 520 eV, without spin–orbit coupling. rev-vdW-DF2 relaxed the crystal, with its cell and in its starting symmetry unless a mode at Γ proved clearly unstable, and the free molecule. r²SCAN-D4, r²SCAN+rVV10 and, in all but the dearest crystals, PBE0-D4 are single points on those structures. The compound is taken to stay this crystal and to evaporate whole: melting, other crystal forms, the loss of a ligand and decomposition weren't calculated, so a value doesn't show that it can be sublimed. Each molecule is in a cube that keeps it over 9 Å from its images, with a dipole correction. The crystal's k-mesh is 2×2×1 for its energies, in a primitive cell of 12.0×12.0×14.4 Å, and repeats over at least 10.5 Å for its relaxation. PBE0's exact exchange is cut off at 7 Å in both phases. No other size of molecule was tried in the vapour. Its vibrations weren't calculated, so it has no vapour pressure, and the crystal's stability is untested.", "known_errors": ["In a check against measurements, rev-vdW-DF2 met our marks for enthalpies and temperatures, but missed our mark for changes between like compounds. They're mostly halides, carbonyls, cyclopentadienyls and β-diketonates, with no amide or alkoxide. Some vibrations, single points and gases' shapes were redone after its first scores.", "On 69 measured crystals the enthalpy's mean error was 13% in rev-vdW-DF2, 13% in r²SCAN-D4, 19% in r²SCAN+rVV10 and 11% in PBE0-D4, with biases of +8%, +3%, +17% and +3%. Part of that is the measurements', as two of one compound differ by 13% on average, in the 39 that have several. In rev-vdW-DF2 the change between 92 like pairs was off by 14 kJ/mol (81% of its mean size), with the right sign in 40 of the 53 changes of 10 kJ/mol or more.", "On 29, the kelvins at which a measured pressure is reached were off by 8%, 12%, 8% and 12%, in that order of methods, and the pressures by a mean 1.0, 1.6, 1.0 and 1.7 powers of ten. For the 16 metal-organics, hypothetical packings included, log10 of the calculated pressure over the measured one averaged +1.2, +1.9, +0.1 and +2.4, and 9 M(acac)3's entropies of sublimation were 12 to 20% too high, which r²SCAN+rVV10's high enthalpies offset.", "Hypothetical packings were off by 24% in 25 enthalpies and 15% in 6 temperatures, in rev-vdW-DF2. The worst temperature, ZrBr4's, was off by -44%.", "A second DFT program, our DFT code, repeated 44 early crystals' static energies on the same structures. It differed by a mean 1.5% in r²SCAN+rVV10, but was always lower in rev-vdW-DF2: by 4 to 7% for compounds with carbon, and by up to 18% for halides.", "In small crystals, 680 eV (six tested) or finer grids (five) moved the static energies by 0.6% at most. Another 3 Å on the least vacuum and the mesh's least repeat (eleven) moved them by up to 0.3%, or 2% in SbI3. A larger cell for the vibrations moved six crystals' entropies by up to 1.6%, and their lowest optical modes by up to 7%, but in 39 whose first cell had forces of over 0.04 eV/Å it moved the entropy by up to 6%, and in 17 of those a low mode by 10 to 58%. ", "For a random 30 early molecules of over 35 atoms, a longer search of the gas's shapes, from another seed, gained at most 0.6 kJ/mol (0.3% of the static energy). "], "spin": {"net_unpaired_electrons": "0", "about": "No other spin of the crystal's own molecule was calculated. The monomer's spin was chosen separately."}, "sublimation": [{"change": "Ga2(tBu)2(NEtMe)2Cl2, crystal → Ga2(tBu)2(NEtMe)2Cl2, gas", "static_energy_kJ_per_mol": {"rev-vdW-DF2": 126.3, "r²SCAN-D4": 113.3, "r²SCAN+rVV10": 127.1, "PBE0-D4": 110.4, "range": "16.7 kJ/mol, 14% of their mean size"}, "enthalpy_at_298_K_kJ_per_mol_guessed_as_2RT_less": {"rev-vdW-DF2": 121.4, "r²SCAN-D4": 108.4, "r²SCAN+rVV10": 122.2, "PBE0-D4": 105.4, "range": "16.8 kJ/mol, 15% of their mean size"}}, {"change": "1/2 Ga2(tBu)2(NEtMe)2Cl2, crystal → GaC7ClH17N (the monomer), gas", "static_energy_kJ_per_mol": {"rev-vdW-DF2": 158.0, "r²SCAN-D4": 161.2, "r²SCAN+rVV10": 171.2, "PBE0-D4": 159.4, "range": "13.2 kJ/mol, 8% of their mean size"}, "enthalpy_at_298_K_kJ_per_mol_guessed_as_2RT_less": {"rev-vdW-DF2": 153.0, "r²SCAN-D4": 156.2, "r²SCAN+rVV10": 166.3, "PBE0-D4": 154.5, "range": "13.3 kJ/mol, 8% of their mean size"}}], "parts_of_the_first_static_energy_kJ_per_mol": {"parting_the_rigid_molecules_in_rev-vdW-DF2": 129.1, "their_relaxing_in_the_gas_in_rev-vdW-DF2": -2.8, "the_D4_term_of_r²SCAN-D4": 71.2, "the_D4_term_of_PBE0-D4": 109.3}, "in_rev-vdW-DF2": {"mean_bonds_Å": {"relaxed_crystal": {"Ga–Cl": 2.228, "Ga–C": 2.002, "Ga–N": 2.032}, "gas": {"Ga–Cl": 2.209, "Ga–C": 2.011, "Ga–N": 2.041}}, "crystal": {"density_g_per_cm3": 1.417, "short_contacts_between_molecules_Å": {"Cl···H": 2.84, "H···H": 2.25, "Cl···C": 3.46}, "space_group": "P-42_1c", "hall_symbol": "P -4 2n", "cell_Å_and_degrees": [11.98, 11.98, 14.395, 90.0, 90.0, 90.0], "fractional_sites": "Ga 0.3790 0.9893 0.1035; Cl 0.3360 0.9850 0.9530; N 0.5094 0.8834 0.1185; C 0.4288 0.7060 0.0508; C 0.2606 0.9774 0.2861; C 0.1706 0.8867 0.1485; C 0.1773 0.0951 0.1600; C 0.5140 0.8381 0.2142; C 0.5217 0.7931 0.0486; C 0.2404 0.9864 0.1812; H 0.4423 0.6455 0.9942; H 0.3466 0.7452 0.0396; H 0.4262 0.6588 0.1164; H 0.3050 0.9005 0.3062; H 0.1787 0.9762 0.3223; H 0.3080 0.0487 0.3142; H 0.2122 0.8061 0.1623; H 0.1517 0.8905 0.0737; H 0.0898 0.8855 0.1859; H 0.1585 0.1047 0.0855; H 0.2237 0.1699 0.1828; H 0.0964 0.0952 0.1974; H 0.5124 0.9058 0.2657; H 0.5914 0.7896 0.2247; H 0.4427 0.7829 0.2292; H 0.6035 0.7523 0.0602; H 0.5247 0.8326 0.9797"}, "gas": {"Ga2(tBu)2(NEtMe)2Cl2": {"search": "The learned potential OrbMol-v2 relaxed 40 shaken starts, with any groups turned, and no other isomer tried. DFT relaxed the shape that it has in the crystal's start, and the potential's lowest. They ended within 0.3 kJ/mol.", "ligand_atoms_at_bonding_distance": "Ga has 1 C and 1 Cl and 2 N (×2)", "dipole_D": 5.12, "structure_Å": "Ga -0.775 0.825 0.928; Ga 0.798 -0.789 -0.940; Cl 0.032 2.873 0.746; Cl 2.228 0.622 -1.861; N -1.021 0.149 -0.976; N 0.851 -0.412 1.059; C -2.391 2.056 -1.931; C 3.349 -0.574 1.459; C -2.888 -0.631 2.488; C -3.297 1.769 1.918; C -1.583 1.171 3.642; C 0.087 -3.701 -1.105; C 2.467 -3.052 -1.509; C 0.720 -2.506 -3.215; C -2.128 -0.827 -1.075; C 0.546 -1.620 1.856; C -1.137 1.194 -2.030; C 2.079 0.263 1.565; C -2.228 0.741 2.316; C 1.004 -2.634 -1.712; H -2.359 2.831 -2.712; H -2.441 2.568 -0.959; H -3.318 1.481 -2.079; H 4.206 0.026 1.800; H 3.543 -0.863 0.414; H 3.318 -1.482 2.079; H -3.381 -0.981 1.567; H -3.672 -0.565 3.268; H -2.178 -1.406 2.814; H -3.816 1.489 0.986; H -2.869 2.774 1.782; H -4.065 1.835 2.713; H -1.102 2.158 3.562; H -0.825 0.448 3.989; H -2.357 1.237 4.431; H 0.261 -3.844 -0.027; H 0.284 -4.675 -1.595; H -0.981 -3.479 -1.255; H 2.716 -3.190 -0.443; H 3.168 -2.313 -1.929; H 2.653 -4.018 -2.017; H 1.364 -1.752 -3.692; H -0.330 -2.236 -3.419; H 0.909 -3.476 -3.717; H -1.989 -1.638 -0.345; H -2.165 -1.274 -2.085; H -3.105 -0.359 -0.872; H -0.405 -2.065 1.527; H 0.457 -1.369 2.928; H 1.328 -2.389 1.750; H -1.099 0.691 -3.016; H -0.244 1.831 -1.958; H 1.902 0.550 2.620; H 2.199 1.193 0.993"}, "GaC7ClH17N (the monomer)": {"search": "The learned potential OrbMol-v2 relaxed 40 shaken starts, with its groups turned and its ligands swung about the metal. DFT relaxed the shape that it has in the crystal's start, and the potential's lowest. The second ended lower, by 0.4 kJ/mol.", "net_unpaired_electrons": 0, "ligand_atoms_at_bonding_distance": "Ga has 1 C and 1 Cl and 1 N", "dipole_D": 3.11, "structure_Å": "Ga -0.188 -0.184 -0.079; Cl -1.929 -1.495 0.092; N 1.252 -0.854 0.813; C 1.208 -2.083 1.591; C 2.788 0.571 2.199; C -0.947 1.033 -2.555; C 0.782 2.319 -1.262; C -1.600 2.259 -0.466; C 2.528 -0.145 0.871; C -0.484 1.463 -1.157; H 0.246 -2.591 1.443; H 1.329 -1.900 2.675; H 2.017 -2.770 1.276; H 3.765 1.078 2.180; H 2.793 -0.132 3.046; H 2.009 1.326 2.389; H -0.166 0.476 -3.098; H -1.191 1.931 -3.154; H -1.850 0.404 -2.513; H 1.600 1.791 -1.776; H 1.148 2.646 -0.276; H 0.560 3.231 -1.849; H -1.303 2.609 0.536; H -2.523 1.667 -0.362; H -1.841 3.154 -1.071; H 2.567 0.591 0.052; H 3.346 -0.869 0.678"}}}, "run_times": ["r²SCAN single point on a molecule, to choose its spin, in VASP, 2 runs (27 to 54 atoms): 64 to 75 s each on 16 vCPUs (AMD EPYC).", "rev-vdW-DF2 relaxation of a crystal and its cell in VASP (216 atoms): 1,759 s on 32 vCPUs (AMD EPYC).", "single points on a crystal, up to r²SCAN+rVV10, in VASP (216 atoms): 650 s on 32 vCPUs (AMD EPYC).", "single points on a crystal, up to PBE0, in VASP (216 atoms): 3,243 s on 32 vCPUs (Intel Xeon).", "rev-vdW-DF2 single point on a molecule in its crystal's shape, in VASP (54 atoms): 150 s on 16 vCPUs (Intel Xeon).", "a search of a molecule's shapes, with the learned potential OrbMol-v2, 3 runs (27 to 54 atoms): 78 to 247 s each on 8 vCPUs (AMD EPYC).", "rev-vdW-DF2 relaxation of a molecule in VASP, 4 runs (27 to 54 atoms): 291 to 659 s each on 16 vCPUs (AMD EPYC).", "single points on a molecule, up to r²SCAN+rVV10, in VASP, 2 runs (27 to 54 atoms): 339 to 623 s each on 16 vCPUs (AMD EPYC, Intel Xeon).", "single points on a molecule, up to PBE0, in VASP, 2 runs (27 to 54 atoms): 136 to 501 s each on 16 vCPUs (AMD EPYC)."]}